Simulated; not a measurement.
{"formula": "Ta5Ni4P4", "space_group": "I4/m", "property": "electric field gradients and quadrupole couplings", "method": {"name": "r²SCAN", "program": "our DFT code", "known_error": "In our tests on 74 crystals, 83 quadrupole couplings of various elements lay typically 10% from the measured ones, and within 25% four times in five, though small ones can be far off."}, "notes": ["The gradients are for atoms at rest. Vzz is the tensor's principal value of largest size. A coupling is the size of eQVzz/h, for the isotope's tabulated quadrupole moment Q (Stone, IAEA, INDC(NDS)-0833, 2021). A site's number counts its element's sites in the structure's order.", "Spin–orbit coupling is left out, which can move the gradients at and beside Ta. In our tests it moved some heavy elements' by next to nothing, and Bi's in Bi₂Se₃ by over half.", "The gradient at Ni is less sure than the known error says. In our repeats of gradients over 0.3 × 10²¹ V/m² that passed our other checks, our DFT code's and VASP's sizes differed by over a quarter at 17 of 48 sites of Ni and 12 of 44 of Ir, against 4% of all others."], "caution": "Some of these results are doubtful; see the notes after them.", "values": {"sites": {"Ta1": {"Vzz_1e21_V_per_m2": -7.7, "asymmetry": 0.0, "isotope": "181Ta", "quadrupole_coupling_size_MHz": 590, "highest_NQR_line_MHz": 126}, "Ta2": {"Vzz_1e21_V_per_m2": -9.99, "asymmetry": 0.35, "isotope": "181Ta", "quadrupole_coupling_size_MHz": 766, "highest_NQR_line_MHz": 162}, "Ni": {"Vzz_1e21_V_per_m2": -2.54, "asymmetry": 0.38, "Vzz_axis": "at right angles to c", "isotope": "61Ni", "quadrupole_coupling_size_MHz": 9.95, "highest_NQR_line_MHz": 5.09}, "P": {"Vzz_1e21_V_per_m2": 1.41, "asymmetry": 0.94}}}, "structure": {"cell": {"a": 9.891, "c": 3.502}, "sites": [["Ta", "2a", 0, 0, 0], ["Ta", "8h", 0.3052, 0.3685, 0], ["Ni", "8h", 0.1107, 0.5866, 0], ["P", "8h", 0.0549, 0.2596, 0]], "relaxed_in": "r²SCAN", "starting_structure": "a calculated one from the Materials Project"}, "ground_state": {"method": "r²SCAN", "program": "our DFT code", "energy_above_hull_meV_per_atom": 0, "magnetic_order": "none"}, "notes_on_the_results": {"notes": ["By Löwdin's projections, Ni's d orbitals hold 8.92 electrons, and dxy + dx²−y² − (dxz + dyz)/2 − dz² is −0.11, with z along the axis of Vzz. These counts move charge from anions to cations, so they compare only between sites with like neighbours, and to about 0.03 electron. A positive imbalance makes Vzz more positive, but uneven p orbitals, which aren't counted, often outweigh it.", "At Ta1, Ta2 and P, a coarser mesh of k-points may change the gradient by up to a quarter, or by 0.04 × 10²¹ V/m² where it is small.", "Where the asymmetry is near 1, Vzz's sign and axis say little."]}, "run_times": {"this_property": ["Our DFT code, r²SCAN single point with electric field gradients, 2 runs (13 atoms): 8 s (648 k-points) and 15 s (1,296 k-points) on 16 vCPUs (AMD EPYC).", "Our DFT code, r²SCAN single point (13 atoms, 648 k-points): 12 s on 16 vCPUs (AMD EPYC).", "Together these used 9.3 vCPU-minutes."]}}